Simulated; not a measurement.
{"fragment": "SiH3Cl", "formula": "SiH3Cl", "covered_by": "CO*, 6 in the cell, or 5.7 a nm²", "face": "δ-Ni₂Si(100)", "about": "Part of a network of reactions for the thermal atomic layer deposition of Ni2Si on itself. The slab was cut from the crystal at rev-vdW-DF2's lattice (a = 5.016, b = 3.715, c = 7.040 Å), and is 6.9 Å thick, with its lowest 44% of atoms held and Ni outermost. In rev-vdW-DF2 it had the lowest surface energy, by only 1 to 3%, of 57 endings of 9 low-index faces that aren't polar, each in its smallest cell, at chemical potentials midway between those of the film's equilibria with its two neighbouring solids. In rev-vdW-DF2's tests of this slab with Cl, CO and an adatom, a finer k-mesh than the energies' moved an energy of adsorption by up to 0.007 eV (0.5%), a wider cell (where the site was the same) by 0.009 eV (0.7%), and more held layers by 0.07 eV (5.0%), where the percentages are of those energies' mean size. The film is taken to be this form of the crystal, though it may grow in another, or be amorphous.", "method": "Plane-wave PAW DFT in our DFT code. rev-vdW-DF2 made the structures and vibrations, from starts that learned potentials proposed, and r²SCAN+rVV10, optB88-vdW and RPBE are single points on those structures. optB88-vdW is close kin to rev-vdW-DF2, so their agreement shows little. RPBE has no dispersion, so it binds large fragments too weakly, to the slab and to each other. A star marks what is adsorbed. Energies are electronic, with no zero-point energy unless they say so. PET-MAD ran with D3 dispersion. The slab is Ni48Si24, with its lowest 32 atoms held, in a cell of 1.05 nm² by 27.5 Å, with a dipole correction. Its k-mesh is 2×2 shifted for structures and 3×3 for energies, which are extrapolated from a Gaussian smearing of 0.2 eV. Each energy had a search for lower electronic states. rev-vdW-DF2's also tested for a magnet, and the other methods have spin only where it found one. In a bond or a structure the slab's atoms are marked (s) and the layer's (l), and z is from the slab's highest atom under the layer alone. Atoms count as bonded within 1.22 times the sum of their covalent radii plus 0.1 Å, and hollows of different stacking aren't told apart. Wavenumbers are with the slab held still, so by the reduced mass the stretch of a bond to one of its atoms is too low, by up to about half where that atom is much the lighter. The layer is held still too, so the stretch of a heavy atom's bond to one of its light atoms can be several times too low. The layer's copies are spectators, and whatever the equation names is added to them. Every structure has that same count, which stay whole on the slab but are arranged anew, and its energy is taken against the layer alone, as its own search arranged it, which needn't be the lowest way. What is added can squeeze the spectators into the rest of a small cell, which can cost more than on a wide face at this coverage. Only a metal atom that is added, bare or in a complex, may bond to spectators, and not if one of its ligands is their like. Any other bond to one counts as another species, and so as another step. Whether such a layer would form, or last at a process's temperature, isn't tested here.", "the_layer_alone_in_rev-vdW-DF2": {"copies_by_their_bonds": {"C to 1 Ni": 6}}, "known_errors": ["Against 9 binding energies of H, O and small molecules on Ru, Rh and Ir, derived from measurements, the mean absolute error was 0.33 eV (29% of the mean size) in rev-vdW-DF2, 0.49 (43%) in r²SCAN+rVV10, 0.33 (29%) in optB88-vdW and 0.29 (25%) in RPBE. In rev-vdW-DF2, all of them were too strong. RPBE's error is mostly that of NH₃ and two alkanes, which it binds too weakly or not at all. In rev-vdW-DF2, 7 differences between them of over 0.2 eV (0.61 on average) were 25% off, and 100% had the right sign. So rev-vdW-DF2 missed our pass mark (0.2 eV and 25%, with differences under 50% off and 85% right in sign). Trends between faces are barely tested. No measured case had a halogen, a precursor or a large ligand, or was on Mo or a compound.", "That check is of clean faces. Among spectators only two values were checked, water's binding among O on Ru and CO's barrier to burning among O on Rh (with 0.44 of a layer, against the measured 0.5), and the mean absolute error was 0.18 eV (20% of the mean size) in rev-vdW-DF2, 0.33 (37%) in r²SCAN+rVV10, 0.18 (21%) in optB88-vdW and 0.27 (30%) in RPBE. These are too few for a pass.", "A lower arrangement may exist. A fragment that is no step's reactant has seldom had such a start.", "Of 161 random states and tops on covered faces, a search twice as long from another seed found one lower by over 0.1 eV for 29 (18%), by 1.12 eV at most, and only a higher one for 25. It found one for 1 of the 2 that had none.", "In 14 random cases with no spin in the narrower cells, VASP's r²SCAN+rVV10 gave the saddles' heights over their two ends within 0.008 eV of this program's on average (1.0% of their mean size), and 0.04 eV at worst."], "search": "The learned potential PET-MAD relaxed 56 starts, and then 32 changes to the lowest. The starts brought the free molecule down onto the layer or into a hole in it, or took its poses from the clean face, so a lower form may lie behind a barrier. Some were set aside, as it broke up (6 starts). Another learned potential relaxed the lowest again. DFT relaxed 4 of the proposed structures.", "reaction": "SiH3Cl(g) → SiH3Cl*", "its_energy_eV": {"covered": {"rev-vdW-DF2": -1.38, "r²SCAN+rVV10": -1.65, "optB88-vdW": -1.33, "RPBE": -0.47, "range": "1.18 eV, 98% of their mean size (0.32 eV without RPBE)", "signs": "agree"}, "clean": {"rev-vdW-DF2": -1.84, "r²SCAN+rVV10": -2.12, "optB88-vdW": -1.7, "RPBE": -1.07}}, "rise_from_the_clean_face_eV": {"rev-vdW-DF2": 0.46, "r²SCAN+rVV10": 0.47, "optB88-vdW": 0.37, "RPBE": 0.6, "range": "0.23 eV, 48% of their mean size (0.10 eV without RPBE)", "signs": "agree"}, "entrance": "PET-MAD pressed the molecule through the layer onto the slab and lifted it off in several ways, and DFT relaxed only the highest point of the lowest one or two, with the height of its centre held and springs that keep its bonds from stretching far, which can raise it. A point whose layer then moved by over 0.8 Å is passed over, so the easiest way in may be lower. It lay 4.5 Å from the slab, and at -0.16 eV against the free molecule in rev-vdW-DF2. So no clear barrier over the gas was seen, but the potential may hide one further in. The layer moved by up to 0.3 Å in that relaxation, so a point further in may lie higher.", "in_rev-vdW-DF2": {"bonded": "Si to 2 Ni; H to 1 Ni (×2)", "bonded_on_the_clean_face": "Si to 2 Ni; H to 1 Ni (×2); Cl to 1 Ni", "bonds_to_the_slab_Å": {"Si1–Ni(s)": [2.25, 2.32], "H2–Ni(s)": [1.56], "H3–Ni(s)": [1.56]}, "own_bonds_Å": {"Si1–H2": 1.75, "Si1–H3": 1.77, "Si1–H4": 1.48, "Si1–Cl5": 2.07}, "bader_charge_e": 0.0, "bader_charges_e": {"Si1": 2.12, "H2": -0.39, "H3": -0.37, "H4": -0.63, "Cl5": -0.73}, "work_function_eV": {"the_layer_alone": 5.7, "with_it": 5.7}, "wavenumbers_cm-1": "68 73 135 207 282 427 499 520 681 773 871 944 1643 1676 2190", "to_the_nearest_spectators_Å": ["Cl5–C(l) 3.43", "Cl5–C(l) 3.54", "H3–C(l) 3.56"], "structure_Å": "Si1 0.00 0.00 1.69; H2 -1.14 -1.32 1.50; H3 1.20 1.17 1.10; H4 -0.84 0.95 2.45; Cl5 1.24 -0.89 3.09; Ni(s) 0.89 0.67 -0.34; Ni(s) -0.86 -1.18 -0.02; C(l) 4.04 -1.82 1.34; C(l) 1.68 -4.12 1.72; C(l) 3.72 3.61 1.72"}, "doubts": ["Some of these results are doubtful; see the notes after them."], "notes_on_the_results": {"doubts": ["On PET-MAD 6 of 56 starts of SiH3Cl* broke up, so it may split where it reaches the slab, as most of those starts put it in a ready hole in the layer. Its state is only the lowest that stayed whole.", "On PET-MAD 8 of 40 starts of SiH3Cl* on the clean face broke up, so it may split as it lands. Its state is only the lowest that stayed whole."]}, "run_times": ["a search for a fragment's layers with the learned potential PET-MAD (112 atoms): 4,357 s on 16 vCPUs (AMD EPYC).", "anneals by molecular dynamics, and relaxations with a learned potential, and not DFT (84 atoms): 110 s on one shared H100.", "relaxations with a learned potential, and not DFT, 2 runs (84 to 89 atoms): 1 to 2 s each on one shared H100.", "rev-vdW-DF2 relaxation of a slab in our DFT code, 9 runs (84 to 89 atoms): 62 to 273 s each on 16 vCPUs (AMD EPYC, Intel Xeon).", "rev-vdW-DF2 single point on a slab in our DFT code, with a search for lower electronic states, 5 runs (84 to 89 atoms): 38 to 689 s each on 16 vCPUs (AMD EPYC, Intel Xeon).", "a search for a fragment's poses with the learned potential PET-MAD (77 atoms): 383 s on 16 vCPUs (AMD EPYC).", "a search for a fragment's poses among spectators with the learned potential PET-MAD (89 atoms): 798 s on 16 vCPUs (Intel Xeon).", "r²SCAN+rVV10 single point on a slab in our DFT code, with a search for lower electronic states, 3 runs (84 to 89 atoms): 168 to 442 s each on 16 vCPUs (Intel Xeon).", "optB88-vdW single point on a slab in our DFT code, with a search for lower electronic states, 3 runs (84 to 89 atoms): 52 to 76 s each on 16 vCPUs (AMD EPYC, Intel Xeon).", "RPBE single point on a slab in our DFT code, with a search for lower electronic states, 3 runs (84 to 89 atoms): 44 to 61 s each on 16 vCPUs (AMD EPYC, Intel Xeon).", "rev-vdW-DF2 force constants of an adsorbate by finite differences in our DFT code (89 atoms): 630 s on 16 vCPUs (Intel Xeon).", "rev-vdW-DF2 relaxation with a molecule's height held in our DFT code, with the learned potential PET-MAD choosing the steps, 2 runs (89 atoms): 75 to 132 s each on 16 vCPUs (AMD EPYC)."]}